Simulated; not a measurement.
{"formula": "LaY2ScO", "space_group": "P4/mmm", "property": "magnetic ground state among collinear orders", "method": {"name": "r²SCAN", "program": "dft", "known_error": "On metals with no moment on V to Ni or in an f shell in our tests, it told rightly whether a magnet has a net moment or is an antiferromagnet in 4 of 7, gave moments to 7 of 18 that have no magnetic order, and made weak magnets' moments several times too large. Its competing phases and elements may have used any of our builds. Put on one zero, their energies agreed within 0.13 meV per atom in nine of ten, but about one magnetic run in fifty ended in another state."}, "notes": ["The moments are spins alone, and a site's is that within a sphere whose radius is about 0.4 of its atom's shortest bond.", "r²SCAN can give a metal moments that are too large, or that the real one lacks, and can choose the wrong order."], "caution": "Some of these results are doubtful; see the notes after them.", "values": {"magnetic_order": "antiferromagnetic", "kind_of_order_is_decided_in_this_method": true, "net_moment_μB_per_formula_unit": 0.0, "site_moments_μB": {"Sc": [0.56, -0.56]}, "list_of_orders": [{"order": "the ground state's order (spins opposed in half of the Sc–Sc pairs at 4.77 Å and all at 5.36 Å)", "energy_meV_per_magnetic_atom": -12.3}, {"order": "spins opposed in half of the Sc–Sc pairs at 4.77 Å and none at 5.36 Å", "energy_meV_per_magnetic_atom": -9.3}, {"order": "parallel spins (0.3 μB on Sc)", "energy_meV_per_magnetic_atom": 0}, {"order": "spins opposed in 3/4 of the Sc–Sc pairs at 4.77 Å and none at 5.36 Å (0.4 μB on Sc)", "energy_meV_per_magnetic_atom": 4.6}]}, "structure": {"cell": {"a": 4.801, "c": 5.322}, "sites": [["La", "1a", 0, 0, 0], ["Y", "2e", 0, 0.5, 0.5], ["Sc", "1c", 0.5, 0.5, 0], ["O", "1b", 0, 0, 0.5]], "relaxed_in": "r²SCAN", "starting_structure": "a calculated one from the Alexandria database"}, "ground_state": {"method": "r²SCAN", "program": "dft", "energy_above_hull_meV_per_atom": 82}, "notes_on_the_results": {"notes": ["By their coarse meshes of k-points, the list's energies can be several meV off.", "Spins are opposed in half of the Sc–Sc pairs at 4.80 Å and in all at 5.32 Å. The spins form alternating (101) layers, 3.6 Å apart.", "This is the lowest state found from eight collinear starts. The list's distances and energies, per Sc, are from rougher runs with fewer k-points, on the structure relaxed from parallel spins. With the two compared states relaxed and with the full k-points, this state lies 24 meV per Sc below parallel spins. The list leaves out further states, from +5.5 up.", "In its magnetic order, a distortion strains the crystal by up to 1.1%, which is averaged out in the structure that is given."]}}